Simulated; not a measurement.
{"formula": "Li5Pt2H9", "space_group": "I4/mcm", "property": "electronic permittivity and Born charges", "method": {"name": "HSE06 perturbation theory, with the ions held, on the structure from r²SCAN", "program": "dft", "known_error": "In our tests of HSE06 on 19 crystals without moments, the electronic permittivity was typically 2% from the measured one, and at worst 35% too low."}, "notes": ["The indices and the reflectance, at normal incidence, hold well below the gap and above the vibrations, and the polarisability is by Clausius and Mossotti's relation. A single permittivity is a mean over directions, and the single index and the reflectance follow from the mean electronic permittivity. The principal indices are listed lowest first, and the birefringence is their spread.", "Tensors have x along a and y in the plane of a and b, and a Born tensor is that of the atom at its site's listed position, with a row for each direction of the field. An element's sites are numbered in the structure's order.", "The structure's stability wasn't tested in HSE06.", "The values leave out spin–orbit coupling."], "caution": "Some of these results are doubtful; see the notes after them.", "values": {"electronic_permittivity": 4.86, "refractive_index": 2.2, "principal_refractive_indices": [2.098, 2.255, 2.255], "birefringence": 0.157, "reflectance_below_the_gap": 0.141, "electronic_polarisability_Å3_per_formula_unit": 19.6, "electronic_permittivity_tensor": [[5.08, 0, 0], [0, 5.08, 0], [0, 0, 4.4]], "born_charges_e": [{"site": "Li1", "mean": 1.2, "tensor": [[1.53, -0.3, 0], [0.3, 1.53, 0], [0, 0, 0.52]]}, {"site": "Li2", "mean": 0.99, "tensor": [[0.9, 0.26, -0.24], [0.26, 0.9, -0.24], [0.02, 0.02, 1.16]]}, {"site": "Pt", "mean": -0.99, "tensor": [[-1.09, -0.05, 0], [-0.05, -1.09, 0], [0, 0, -0.79]]}, {"site": "H1", "mean": -0.5, "tensor": [[-0.72, 0.64, 0], [0.64, -0.72, 0], [0, 0, -0.06]]}, {"site": "H2", "mean": -0.33, "tensor": [[-0.28, -0.13, 0.32], [-0.16, -0.28, 0.31], [0.38, 0.41, -0.44]]}]}, "structure": {"cell": {"a": 8.314, "c": 8.465}, "sites": [["Li", "4c", 0, 0, 0], ["Li", "16l", 0.149, 0.649, 0.1581], ["Pt", "8h", 0.3421, 0.8421, 0], ["H", "4d", 0, 0.5, 0], ["H", "32m", 0.0743, 0.2283, 0.1353]], "relaxed_in": "r²SCAN", "starting_structure": "a calculated one from the Materials Project"}, "ground_state": {"method": "r²SCAN", "program": "dft", "energy_above_hull_meV_per_atom": 4, "magnetic_order": "none"}, "notes_on_the_results": {"notes": ["Where the gap without exact exchange is narrow or closed, as it is here, HSE06's electronic permittivity can be far off.", "The remaining notes are on the crystal's structure and ground state.", "In r²SCAN, a gap as narrow as this crystal's is often half the real one, or less."]}, "run_times": {"this_property": ["HSE06 single point (32 atoms, 3×3×3 k-mesh): 16 s on 16 vCPUs (AMD EPYC).", "HSE06 DFPT permittivity and Born charges with their ground state (32 atoms, 3×3×3 k-mesh, further k-points of its own for the field's response): 76 s on 32 vCPUs (AMD EPYC).", "Together these used 45 vCPU-minutes."]}}